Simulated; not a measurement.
{"formula": "Fe2Co3Ga", "space_group": "P-3m1", "property": "Bader charges", "method": {"name": "r²SCAN, with Bader's analysis of the density", "program": "our DFT code", "known_error": "In our tests on over 100 crystals, our DFT code's and VASP's mean charges of an element differed by 0.01 e in the median, and by about 0.3 e at most, in perchlorates, where our DFT code's match a calculation with all the electrons."}, "notes": ["Sites are numbered by element in the order of the structure's list, and are given only where an element's atoms differ by 0.05 e or more.", "A Bader charge is not an oxidation state: in a salt it's usually smaller, and in an alloy it also counts how the atoms share the space.", "Our own script averages the atoms' charges, and gives any maximum of the density on a bond between two like atoms of a non-metal or metalloid to those atoms.", "Electrons between the atoms, as in an electride, count as an atom's unless the density has a maximum there.", "The remaining notes are on the crystal's structure and ground state.", "r²SCAN can give a metal moments that are too large, or that the real one lacks, and can choose the wrong order."], "values": {"mean_charges_e": {"Fe": 0.31, "Co": -0.28, "Ga": 0.2}, "charges_of_unlike_sites_e": {"Fe1": 0.29, "Fe2": 0.34, "Fe3": 0.31, "Co1": -0.29, "Co2": -0.3, "Co3": -0.24}, "mean_basin_volumes_Å3": {"Fe": 10.7, "Co": 11.8, "Ga": 11.7}}, "structure": {"cell": {"a": 4.011, "c": 9.839}, "sites": [["Fe", "1a", 0, 0, 0], ["Fe", "1b", 0, 0, 0.5], ["Fe", "2d", "1/3", "2/3", 0.169], ["Co", "2c", 0, 0, 0.2455], ["Co", "2d", "1/3", "2/3", 0.4168], ["Co", "2d", "1/3", "2/3", 0.9212], ["Ga", "2d", "1/3", "2/3", 0.6665]], "relaxed_in": "r²SCAN", "starting_structure": "a calculated one from the Alexandria database"}, "ground_state": {"method": "r²SCAN", "program": "our DFT code", "energy_above_hull_meV_per_atom": 0, "magnetic_order": "ferromagnetic"}, "run_times": {"this_property": ["Our DFT code, r²SCAN single point with Bader charges (12 atoms, 576 k-points, spin-polarised): 44 s on 16 vCPUs (AMD EPYC)."]}}